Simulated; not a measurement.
{"formula": "Co4NiAl5", "space_group": "P4/mmm", "property": "orbital make-up of the electronic states", "method": {"name": "r²SCAN, with Löwdin's projections of the states", "program": "our DFT code", "known_error": "In our tests on 61 crystals, our DFT code and VASP agreed within 0.05 eV on a centre and 1 point on a share nine times in ten, but another choice of orbitals often changes a share by 10 to 60% of itself, and typically moves a centre by 0.1 eV, or by 0.3 for an early metal's d and 0.7 for a metal's p."}, "notes": ["Our DFT code projects the states on free atoms' orbitals, made orthogonal by Löwdin's method, and our own script averages over energy, so counts and shares are approximate.", "A shell's centre is the mean energy of the middle 80% of its filled states, over all its element's atoms, and its marks are the means around their 10% and 90% points. Its count includes its share of the bonds, so a formally empty shell has one too.", "Energies are from the Fermi level, and states are counted down to −12 eV, or −17 for Al 3p. A shell may have gaps between its marks, so its centre is a mean and needn't be a level. Weight in a distant band can pull a mark far out, and the centre too.", "Densities of states are of both spins, and are converged to about 5%, except beside narrow peaks and in dips. Those at the Fermi level are averaged over about 0.1 eV, so beside a steep edge they take in its tail.", "The rest of the states lies in shells that aren't named, such as most elements' outer s, or in no orbital, as between the atoms. Most metals' empty p shells aren't projected on, so their neighbours' counts and shares take in part of that weight.", "The remaining notes are on the crystal's structure and ground state.", "r²SCAN puts the magnetic metals Cr, Fe and Co too low in energy beside many of their compounds, so one that has been made can seem unstable, most of all where that element is among its competing phases.", "r²SCAN can give a metal moments that are too large, or that the real one lacks, and can choose the wrong order."], "caution": "The crystal's structure or ground state is in some doubt; see the notes after the results.", "values": {"filled_shells": {"Co 3d": {"electrons_per_atom": 8.1, "centre_eV": -1.98, "lower_mark_eV": -4.0, "upper_mark_eV": -0.9}, "Ni 3d": {"electrons_per_atom": 9.0, "centre_eV": -2.54, "lower_mark_eV": -4.2, "upper_mark_eV": -1.3}, "Al 3p": {"electrons_per_atom": 2.3, "centre_eV": -4.43, "lower_mark_eV": -8.4, "upper_mark_eV": -1.5}}, "states_at_the_fermi_level_per_eV_per_atom": 0.3, "mean_states_per_eV_per_atom_in_ranges_from_the_fermi_level": {"−1.5 to 0 eV": 0.96, "−0.3 to 0 eV": 0.31, "0 to 0.3 eV": 0.29, "0 to 1.5 eV": 0.4}, "shares_at_the_fermi_level_percent": {"Co 3d": 53, "Al 3p": 22, "Ni 3d": 14, "the rest": 11}, "states_at_the_fermi_level_per_eV_per_atom_of_its_element": {"Co 3d": 0.39, "Ni 3d": 0.42, "Al 3p": 0.13}}, "structure": {"cell": {"a": 2.841, "c": 14.212}, "sites": [["Co", "2g", 0, 0, 0.1998], ["Co", "2g", 0, 0, 0.4002], ["Ni", "1a", 0, 0, 0], ["Al", "1d", 0.5, 0.5, 0.5], ["Al", "2h", 0.5, 0.5, 0.1021], ["Al", "2h", 0.5, 0.5, 0.3009]], "relaxed_in": "r²SCAN", "starting_structure": "a calculated one from the Alexandria database"}, "ground_state": {"method": "r²SCAN", "program": "our DFT code", "energy_above_hull_meV_per_atom": 4, "magnetic_order": "antiferromagnetic"}, "notes_on_the_results": {"notes": ["Within 1.5 eV of the Fermi level the density of states, per eV and atom and averaged over about 0.1 eV, is highest (2.21) at the lower end of that range. Within 1.5 eV of the Fermi level it is lowest (0.27) at +0.40 eV.", "The remaining notes are on the crystal's structure and ground state.", "In its magnetic order, a distortion strains the crystal by up to 1.1%, which is averaged out in the structure that is given."]}, "run_times": {"this_property": ["Our DFT code, r²SCAN single point with density of states (20 atoms, 252 k-points, 1,380-point k-mesh for the density of states, spin-polarised): 2.4 min on 16 vCPUs (AMD EPYC)."]}}